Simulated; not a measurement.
{"formula": "C24H28Ni2", "space_group": "P-1", "property": "effective masses", "method": {"name": "r²SCAN+rVV10 without spin–orbit coupling or phonons, as the bare bands' conductivity masses, averaged over each edge's carriers at 300 K", "program": "The DFT code and BoltzTraP2 26.3.1"}, "notes": ["A carrier's mass is the harmonic mean over directions.", "The distance to the next band is the least at one k-point, among the states within 0.1 eV of the edge.", "The moments are held in their order, which a real crystal may have lost at 300 K. Another order, even of nearly the same energy, can halve or double a heavy mass.", "Values are capped at 50 mₑ. A heavier mass is only rough, and the interpolation's noise can make it far too light.", "Coordinates of k are in the reciprocal axes of the conventional cell.", "The remaining notes are on the crystal's structure and ground state.", "Without a U, the gap in r²SCAN+rVV10 of a compound with moments on an open d shell can be several times too narrow.", "r²SCAN+rVV10 can choose the wrong magnetic order, or give one to a crystal that really has none."], "caution": "Some of these results are doubtful; see the notes after them.", "values": {"electron_mass_mₑ": 2.4, "electron_masses_by_direction_mₑ": {"at 16° from a": 1.0, "at 16° from c": 3.4, "normal to the ac plane": "over 50"}, "electron_density_of_states_mass_mₑ": 3.8, "effective_density_of_conduction_states_at_300_K_per_cm3": 1.8e+20, "conduction_bottom_at": "zone-boundary point k = (0, 0.5, 0.5)", "distance_to_the_next_conduction_band_of_its_spin_eV": 0.45, "hole_mass_mₑ": 6.0, "hole_masses_by_direction_mₑ": {"at 10° from [1−10]": 3.5, "at 21° from [11−1]": 6.3, "at 16° from [101]": 17}, "hole_density_of_states_mass_mₑ": 4.6, "effective_density_of_valence_states_at_300_K_per_cm3": 2.5e+20, "valence_top_at": "zone-boundary point k = (0, 0.5, 0.5)", "distance_to_the_next_valence_band_of_its_spin_eV": 0.71}, "structure": {"cell": {"a": 7.305, "b": 8.071, "c": 9.721, "alpha": 68.12, "beta": 90.02, "gamma": 62.66}, "sites": [["Ni", "2i", 0.1534, 0.0758, 0.2978], ["C", "2i", 0.0226, 0.8781, 0.3747], ["C", "2i", 0.057, 0.8918, 0.5134], ["C", "2i", 0.0987, 0.687, 0.3503], ["C", "2i", 0.1198, 0.9148, 0.7363], ["C", "2i", 0.1617, 0.7724, 0.6685], ["C", "2i", 0.2513, 0.294, 0.1698], ["C", "2i", 0.2195, 0.8582, 0.8926], ["C", "2i", 0.2443, 0.1866, 0.0842], ["C", "2i", 0.3094, 0.5469, 0.743], ["C", "2i", 0.3977, 0.1469, 0.309], ["C", "2i", 0.3901, 0.9741, 0.1684], ["C", "2i", 0.4842, 0.949, 0.3076], ["H", "2i", 0.0127, 0.3713, 0.6299], ["H", "2i", 0.1213, 0.7139, 0.2343], ["H", "2i", 0.1581, 0.4573, 0.1366], ["H", "2i", 0.1186, 0.9677, 0.9365], ["H", "2i", 0.1473, 0.2537, 0.9735], ["H", "2i", 0.2496, 0.5649, 0.4266], ["H", "2i", 0.2527, 0.4631, 0.7062], ["H", "2i", 0.2505, 0.7055, 0.9707], ["H", "2i", 0.3307, 0.4868, 0.8662], ["H", "2i", 0.3696, 0.8574, 0.8938], ["H", "2i", 0.4444, 0.1792, 0.397], ["H", "2i", 0.4656, 0.5086, 0.7157], ["H", "2i", 0.4215, 0.8538, 0.1329], ["H", "2i", 0.3945, 0.1939, 0.6052]], "relaxed_in": "r²SCAN+rVV10", "starting_structure": "a measured one from the Crystallography Open Database"}, "ground_state": {"method": "r²SCAN+rVV10", "program": "dft", "energy_above_hull_meV_per_atom": 170, "magnetic_order": "antiferromagnetic"}, "notes_on_the_results": {"notes": ["Electrons, whose edge lies at the zone-boundary point k = (0, 0.5, 0.5): 1.03 mₑ at 16° from a, 3.36 at 16° from c and 110 normal to the ac plane, with a harmonic mean of 2.35. Their density-of-states mass, with all bands and valleys, is 3.77 mₑ. At the edge's own wavevector, the next band of its spin lies 0.67 eV higher. Among the states within 0.1 eV of the edge, that vertical distance falls to about 0.45 eV.", "The gap of these bands, 0.81 eV, is well under HSE06's, 2.23, but HSE06 can overstate the gaps of such compounds, so either may be the nearer.", "The remaining notes are on the crystal's structure and ground state.", "Its volume ends 6% smaller than in the measured structure from which it began. The calculation leaves out thermal and zero-point expansion.", "Against the structure on which the magnetic orders were first compared, the lowest one's relaxation strains the crystal by up to 2.0% and shifts atoms by up to 0.14 Å."], "on_the_method": {"known_error": "We have no test on magnets or on crystals of molecules or on bands as narrow as its holes', whose masses depend strongly on the functional, and whose real carriers often hop as small polarons."}}, "run_times": {"this_property": ["r²SCAN+rVV10 single point with band energies, 5 runs (54 atoms, 100 k-points, spin-polarised): from 1.7 min (bands at 61 k-points) to 2.8 min (bands at 320 k-points) on 16 vCPUs (AMD EPYC), summing to 11 min.", "BoltzTraP2, band interpolation and Boltzmann transport (54 atoms, 4 bands, 578 irreducible k-points): 5 s on 4 vCPUs (AMD EPYC).", "Together these used 3.1 vCPU-hours."]}}